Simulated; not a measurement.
{"formula": "Ag2HgO2", "space_group": "P4_32_12", "property": "band gap", "method": {"name": "HSE06, without phonons or spin–orbit coupling, but for the values that name the coupling", "program": "dft", "known_error": "In our tests on 80 compounds of Cu or Ag, HSE06 missed the measured gap by 0.35 eV on average, and was usually too narrow."}, "notes": ["The change that spin–orbit coupling makes to the gap is from HSE06 made self-consistent with it."], "values": {"band_gap_eV": 1.39, "gap_type": "direct", "valence_top_at": "Γ", "conduction_bottom_at": "Γ", "least_direct_gap_eV": 1.39, "band_gap_with_spin_orbit_eV": 1.38, "least_direct_gap_with_spin_orbit_eV": 1.38}, "structure": {"cell": {"a": 6.222, "c": 8.371}, "sites": [["Ag", "8b", 0.0015, 0.2456, 0.1221], ["Hg", "4a", 0.7888, 0.7888, 0], ["O", "8b", 0.1233, 0.2519, 0.7334]], "relaxed_in": "r²SCAN", "starting_structure": "a measured one from the Crystallography Open Database"}, "ground_state": {"method": "r²SCAN", "program": "dft", "energy_above_hull_meV_per_atom": 0, "band_gap_eV": 0.69, "band_gap_with_spin_orbit_eV": 0.68, "magnetic_order": "none"}, "run_times": {"this_property": ["HSE06 single point with band energies (20 atoms, 54 k-points, bands at 4 k-points): 2.1 min on 16 vCPUs (AMD EPYC).", "HSE06 single point (20 atoms, 18 k-points): 23 s on 16 vCPUs (AMD EPYC).", "HSE06+SOC single point (20 atoms, 18 k-points): 1.8 min on 32 vCPUs (AMD EPYC).", "Together these used 96 vCPU-minutes."]}}